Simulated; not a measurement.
{"formula": "Sr2HfIrO6", "space_group": "Fm-3m", "property": "electric field gradients and quadrupole couplings", "method": {"name": "r²SCAN", "program": "dft", "known_error": "In our tests on 74 crystals, none a known magnet or with a U, 83 quadrupole couplings lay typically 10% from the measured ones, but small ones can be far off, and in four salts with nearly degenerate d orbitals Fe's Mössbauer splittings were mostly 1.6 to 3 times too large."}, "notes": ["The gradients are for atoms at rest. Vzz is the tensor's principal value of largest size. A coupling is the size of eQVzz/h, for the isotope's tabulated quadrupole moment Q (Stone, IAEA, INDC(NDS)-0833, 2021).", "Spin–orbit coupling is left out, which can move the gradients at and beside Hf and Ir. In our tests it moved some heavy elements' by next to nothing, and Bi's in Bi₂Se₃ by over half.", "The gradients are those of the magnetic state, whose order, uneven filling of the orbitals or slight distortion can give a site a gradient or an asymmetry that the structure's symmetry forbids. Where it makes a site's atoms differ, the largest is given. An NQR line leaves out the hyperfine field of that order, which would split it.", "The remaining notes are on the crystal's structure and ground state.", "Without a U, r²SCAN can turn an insulating oxide or halide with moments into a metal.", "The magnetic orders were compared without spin–orbit coupling, which is strong on Ir, and can change which is lowest.", "r²SCAN can give a metal moments that are too large, or that the real one lacks, and can choose the wrong order."], "caution": "The crystal's structure or ground state is in some doubt; see the notes after the results.", "values": {"sites": {"Sr": {"Vzz_1e21_V_per_m2": 0.0}, "Hf": {"Vzz_1e21_V_per_m2": 0.0}, "Ir": {"Vzz_1e21_V_per_m2": 0.0}, "O": {"Vzz_1e21_V_per_m2": 6.66, "asymmetry": 0.0, "Vzz_axis": "along ⟨100⟩ (along its bonds to Hf and Ir)", "isotope": "17O", "quadrupole_coupling_size_MHz": 4.12, "highest_NQR_line_MHz": 1.24}}}, "structure": {"cell": {"a": 8.049}, "sites": [["Sr", "8c", 0.25, 0.25, 0.25], ["Hf", "4a", 0, 0, 0], ["Ir", "4b", 0.5, 0.5, 0.5], ["O", "24e", 0.2536, 0, 0]], "relaxed_in": "r²SCAN", "starting_structure": "a calculated one from the Alexandria database"}, "ground_state": {"method": "r²SCAN", "program": "dft", "energy_above_hull_meV_per_atom": 14, "magnetic_order": "ferromagnetic"}, "notes_on_the_results": {"notes": ["Among the atoms of O, Vzz lies along 3 different directions.", "By Löwdin's projections, O's p orbital along the axis of Vzz holds 1.55 electrons, and the two across it 1.72 each on average. These counts move charge from anions to cations, so they compare only between sites with like neighbours, and to about 0.03 electron. In our tests an imbalance of under 0.2 electron followed the gradient poorly.", "The remaining notes are on the crystal's structure and ground state.", "The Ir ions lie on a symmetry axis and, by a rough count from the net moment, may have their d level partly filled. Uniform strains that split it led to no clearly lower state, but no run started from a Jahn–Teller distortion that alternates from ion to ion. So r²SCAN could have missed a gap that needs such a distortion, or an order of the orbitals or charges.", "Spin–orbit coupling takes the ground state's largest spin moment from 0.45 to 0.14 μB."]}, "run_times": {"this_property": ["r²SCAN single point with electric field gradients (10 atoms, 15×15×15 k-mesh, spin-polarised): 21 s on 16 vCPUs (AMD EPYC).", "r²SCAN single point with electric field gradients (10 atoms, 11×11×11 k-mesh, spin-polarised): 34 s on 4 vCPUs (AMD EPYC).", "r²SCAN single point (10 atoms, 1,024 k-points, spin-polarised): 31 s on 4 vCPUs (AMD EPYC).", "Together these used 9.9 vCPU-minutes."]}}